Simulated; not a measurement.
{"material": "amorphous SiO₂/largely crystalline HfO₂ with an oxide layer of 50% V and 50% Y", "family": "dipole layers between amorphous silica and largely crystalline hafnia", "design": {"dopant": "V", "codopant": "Y", "share": 50}, "added_cations_1e14_per_cm2": {"V": 3.63, "Y": 3.63}, "method": "Learned potentials made this structure. NEP89 quenched the two films, and PET-MAD relaxed them, and then, with every mass set to 25 u, melted the middle of the stack at 5000 K, held it at 3200 K for 4.5 ps, cooled it to 1400 K in 9 ps and then to 100 K, and relaxed it. r²SCAN at 500 eV (PAW, Γ point, dipole correction) then relaxed it for up to 12 steps, towards 0.12 eV/Å. Atoms tagged 0 stayed where the potentials put them, and those tagged 2 moved as one body. The undoped stacks' and crystalline oxides' values were calculated beforehand in the DFT code, with the same PAW files. A threshold shift is the vacuum step of a blank, which is the same stack with a layer of HfO₂, less this stack's.", "check_against_measurements": "This method missed its check: for six elements, differences between mean shifts were 0.32 V off, where 0.25 was allowed and predicting no change gives 0.44. That supports a large change's direction, and not its size. The other quantities are unchecked. No measured shift was compared for V. Measured with Y alone, in other stacks: −0.14 V for 0.1 nm of its oxide, and −0.22 V for 0.7 nm (Zheng et al., IEEE Transactions on Electron Devices, 2022).", "limits": "There is no silicon channel, gate metal or fixed charge, and the layer was put at the interface by hand. The potentials have no explicit long-range electrostatics. PET-MAD's energies favour large dipoles more than r²SCAN's do, so it probably exaggerates differences between layers. The slab's free faces can set its gap. The melt's height is fixed by an assumed volume for each oxide, which the added thickness mostly repeats.", "note": "This is one small glass. Its step scatters from glass to glass by 0.6 to 1.2 V, depending on the layer, so only the mean of many is a prediction. A state's shares are as the DFT code divides it among the atoms, and another division would give other shares.", "zero_of_the_shifts": "The blank only adds HfO₂ to HfO₂, which should shift nothing, yet its vacuum step lies 0.26 ± 0.05 V from that of the stack with no layer, for an unknown cause. So the zero of these shifts is unsure by about that much, and those from the blank were mostly more negative than the measured ones. This layer's mean shift is negative from the blank and positive from the stack with no layer, so the calculation doesn't show which way it moves a threshold.", "threshold_shift_of_all_cells_V": {"mean": -0.261, "standard_error": 0.068, "cells": 127, "mean_from_the_stack_with_no_layer": 0.007}, "r2SCAN": {"vacuum_step_hafnia_less_silica_eV": -0.217, "slab_gap_eV": 2.074, "highest_filled_state_shares": {"O": 0.96, "Si": 0.0, "Hf": 0.04, "V": 0.0, "Y": 0.0}, "lowest_empty_state_shares": {"O": 0.24, "Si": 0.0, "Hf": 0.02, "V": 0.72, "Y": 0.02}, "threshold_shift_V": -1.302, "largest_force_left_eV_per_angstrom": 0.049, "dopants": {"V": {"effective_coordination_number": 3.98, "oxygen_bond_angstrom": 1.73, "share_of_its_oxygens_on_Si": 0.11, "share_of_its_oxygens_on_Hf": 0.56}, "Y": {"effective_coordination_number": 5.28, "oxygen_bond_angstrom": 2.25, "share_of_its_oxygens_on_Si": 0.09, "share_of_its_oxygens_on_Hf": 0.64}}, "Si_O_Si_bridges": 48, "oxygens_on_one_Si": 1, "O_O_bonds": 0}, "structure_from_the_learned_potentials": {"cell_angstrom": [10.5, 10.5, 30.0], "elements": "O Si O Si O O O Si O O Si Si O O Si Si O Si O Si O O O O O O Si O O Si Si O Si O O O O O O O O O Si O Si Si Si Si O O O O O O O O Si Si O O O O Si Si O O Si O O O O Si O O Hf O Hf O O O O O O O Hf Hf O Hf O O O O O O O O O O O Hf O Hf O O O Hf Hf O Hf O Hf O O O O Hf O O O O O Hf Hf Hf O Hf O Hf O O O O O Hf Hf O Hf Hf Hf O Hf O Hf O O O O O O O V O V O O O O O Y O Y O V O Y O Y V", "tags": "100110101110011100010110001110011100100000011001011110001000101100111110121121111111111222122111222222212111222122212121222111112221211222211122111111111111111111111111", "positions_angstrom": [[5.883, 1.228, 12.276], [8.084, 5.656, 6.74], [2.458, 1.23, 7.936], [0.604, 1.695, 11.996], [4.053, 6.069, 10.05], [4.621, 7.228, 5.645], [2.491, 3.139, 9.97], [8.967, 0.831, 7.324], [4.076, 7.2, 12.366], [5.785, 8.015, 10.508], [2.905, 3.443, 11.501], [7.81, 8.662, 6.941], [7.625, 8.585, 8.574], [8.454, 6.829, 10.732], [3.124, 6.363, 11.352], [6.556, 9.139, 9.644], [8.011, 5.58, 8.368], [2.859, 3.557, 5.907], [8.404, 7.239, 6.413], [8.282, 6.687, 12.325], [5.014, 1.647, 7.382], [8.957, 7.96, 13.087], [9.807, 2.68, 11.936], [6.356, 9.006, 6.309], [0.539, 3.223, 8.104], [4.599, 8.04, 8.108], [5.893, 2.565, 11.371], [9.231, 4.427, 10.251], [8.822, 5.154, 12.778], [5.016, 5.669, 6.059], [3.93, 6.607, 8.534], [6.686, 6.703, 12.644], [1.24, 7.394, 9.357], [2.594, 4.967, 11.95], [9.648, 1.973, 6.375], [4.716, 5.544, 7.637], [0.896, 0.938, 10.579], [10.43, 6.488, 9.092], [6.643, 5.344, 5.975], [5.637, 10.237, 8.898], [2.336, 6.854, 8.292], [2.965, 3.714, 7.518], [6.07, 1.26, 8.529], [7.227, 3.41, 11.776], [5.566, 7.758, 12.105], [10.417, 3.417, 6.586], [4.815, 8.59, 6.579], [9.555, 9.704, 12.896], [9.85, 0.458, 8.618], [9.89, 9.518, 11.237], [7.289, 10.062, 10.753], [1.961, 2.478, 12.401], [1.82, 7.198, 10.874], [3.967, 4.629, 5.312], [7.546, 1.38, 7.882], [0.984, 8.976, 9.184], [6.76, 10.391, 12.245], [3.644, 0.997, 6.794], [3.87, 9.921, 6.364], [9.304, 4.615, 6.355], [4.5, 3.285, 11.712], [1.226, 3.705, 5.603], [9.033, 5.869, 9.564], [8.779, 3.87, 11.675], [8.76, 9.914, 6.536], [3.258, 1.998, 5.547], [0.097, 10.187, 9.881], [5.847, 9.182, 12.835], [5.965, 2.246, 9.796], [10.359, 4.928, 19.093], [9.738, 9.664, 14.598], [2.073, 2.758, 8.47], [2.787, 5.121, 18.766], [3.253, 9.071, 22.866], [8.619, 3.682, 19.402], [8.413, 2.458, 21.055], [1.5, 7.957, 23.152], [1.433, 7.624, 20.966], [3.73, 6.281, 15.312], [0.209, 0.894, 16.421], [1.872, 8.206, 16.905], [10.11, 9.96, 18.953], [0.995, 5.599, 16.832], [10.135, 2.7, 14.579], [3.324, 1.128, 20.538], [3.135, 6.378, 20.555], [3.776, 10.361, 18.51], [10.251, 0.044, 24.255], [8.5, 4.142, 24.681], [4.998, 4.141, 24.688], [6.292, 4.61, 15.127], [8.502, 1.336, 24.63], [1.503, 9.396, 24.679], [4.914, 7.698, 21.089], [1.51, 5.087, 20.974], [10.355, 2.36, 19.185], [10.25, 9.072, 22.866], [8.499, 9.394, 24.681], [5.0, 6.584, 24.631], [3.252, 5.291, 24.257], [10.248, 1.294, 22.67], [3.253, 0.041, 24.258], [1.498, 6.586, 24.624], [8.178, 9.53, 17.111], [1.496, 1.337, 24.627], [10.33, 0.847, 20.512], [10.282, 6.399, 20.605], [6.624, 10.176, 18.973], [6.751, 0.042, 24.257], [3.253, 3.822, 22.866], [8.499, 2.706, 23.155], [4.955, 10.378, 20.832], [6.747, 3.823, 22.867], [3.252, 1.295, 22.675], [5.001, 9.393, 24.684], [7.12, 0.761, 17.193], [6.745, 6.545, 22.675], [1.563, 2.374, 21.115], [6.748, 9.073, 22.865], [8.453, 10.393, 20.747], [10.25, 6.544, 22.671], [8.499, 7.957, 23.155], [6.749, 5.291, 24.259], [2.851, 6.566, 17.174], [1.692, 0.03, 20.169], [8.404, 8.953, 19.232], [4.854, 5.243, 20.588], [5.044, 8.857, 19.473], [1.503, 4.144, 24.681], [3.252, 6.545, 22.673], [5.004, 1.336, 24.633], [5.125, 2.432, 20.819], [8.502, 6.583, 24.625], [1.469, 3.657, 19.549], [6.708, 6.124, 20.541], [10.252, 3.82, 22.866], [5.0, 7.955, 23.156], [1.502, 2.706, 23.153], [10.252, 5.292, 24.254], [3.558, 7.587, 18.879], [6.775, 1.105, 20.568], [6.885, 4.662, 19.11], [5.0, 2.705, 23.157], [6.749, 1.297, 22.673], [8.566, 5.187, 20.856], [9.587, 7.164, 18.417], [8.674, 7.744, 20.935], [8.967, 4.206, 17.273], [6.29, 7.352, 15.599], [7.472, 2.015, 18.753], [4.269, 0.724, 17.024], [8.169, 1.615, 15.671], [5.376, 5.939, 15.745], [9.103, 6.198, 15.803], [0.179, 0.567, 13.1], [8.127, 0.052, 13.052], [2.865, 0.83, 16.21], [5.296, 2.11, 17.29], [1.498, 10.028, 17.836], [6.682, 7.627, 19.162], [8.382, 3.996, 15.22], [3.044, 2.46, 19.003], [9.91, 5.784, 17.337], [4.96, 5.666, 17.383], [8.283, 8.197, 15.444], [5.502, 10.276, 16.308], [4.855, 3.862, 18.848], [9.841, 1.113, 15.072]]}, "structure_after_r2SCAN": {"cell_angstrom": [10.5, 10.5, 30.0], "elements": "O Si O Si O O O Si O O Si Si O O Si Si O Si O Si O O O O O O Si O O Si Si O Si O O O O O O O O O Si O Si Si Si Si O O O O O O O O Si Si O O O O Si Si O O Si O O O O Si O O Hf O Hf O O O O O O O Hf Hf O Hf O O O O O O O O O O O Hf O Hf O O O Hf Hf O Hf O Hf O O O O Hf O O O O O Hf Hf Hf O Hf O Hf O O O O O Hf Hf O Hf Hf Hf O Hf O Hf O O O O O O O V O V O O O O O Y O Y O V O Y O Y V", "tags": "100110101110011100010110001110011100100000011001011110001000101100111110121121111111111222122111222222212111222122212121222111112221211222211122111111111111111111111111", "positions_angstrom": [[6.154, 1.243, 12.369], [8.084, 5.656, 6.74], [2.458, 1.23, 7.936], [0.66, 1.697, 12.014], [4.076, 6.074, 10.045], [4.621, 7.228, 5.645], [2.556, 3.146, 9.949], [8.967, 0.831, 7.324], [4.082, 7.229, 12.364], [5.788, 8.042, 10.517], [3.001, 3.42, 11.482], [7.81, 8.662, 6.941], [7.625, 8.585, 8.574], [8.401, 6.747, 10.703], [3.158, 6.361, 11.353], [6.578, 9.159, 9.666], [8.011, 5.58, 8.368], [2.859, 3.557, 5.907], [8.404, 7.239, 6.413], [8.275, 6.629, 12.307], [5.014, 1.647, 7.382], [9.106, 7.813, 13.024], [9.879, 2.735, 12.231], [6.356, 9.006, 6.309], [0.539, 3.223, 8.104], [4.599, 8.04, 8.108], [5.998, 2.525, 11.403], [9.353, 4.367, 10.259], [8.917, 5.168, 12.743], [5.016, 5.669, 6.059], [3.93, 6.607, 8.534], [6.686, 6.685, 12.627], [1.24, 7.391, 9.364], [2.682, 4.941, 11.947], [9.648, 1.973, 6.375], [4.716, 5.544, 7.637], [0.805, 1.023, 10.535], [10.43, 6.488, 9.092], [6.643, 5.344, 5.975], [5.637, 10.237, 8.898], [2.336, 6.854, 8.292], [2.965, 3.714, 7.518], [6.07, 1.26, 8.529], [7.302, 3.447, 11.672], [5.589, 7.771, 12.118], [10.417, 3.417, 6.586], [4.815, 8.59, 6.579], [9.722, 9.514, 12.848], [9.85, 0.458, 8.618], [9.957, 9.434, 11.184], [7.353, 10.048, 10.779], [2.052, 2.435, 12.34], [1.832, 7.167, 10.873], [3.967, 4.629, 5.312], [7.546, 1.38, 7.882], [0.984, 8.976, 9.184], [6.926, 10.334, 12.326], [3.644, 0.997, 6.794], [3.87, 9.921, 6.364], [9.304, 4.615, 6.355], [4.578, 3.204, 11.741], [1.226, 3.705, 5.603], [9.055, 5.809, 9.568], [8.849, 3.88, 11.71], [8.76, 9.914, 6.536], [3.258, 1.998, 5.547], [0.102, 10.191, 9.864], [5.891, 9.189, 12.843], [5.975, 2.192, 9.827], [11.755, 4.128, 19.095], [10.394, 9.247, 14.368], [2.073, 2.758, 8.47], [4.174, 4.304, 18.777], [4.653, 8.222, 22.888], [10.001, 2.88, 19.421], [9.84, 1.614, 21.062], [2.901, 7.108, 23.174], [2.829, 6.788, 20.976], [5.011, 5.494, 15.316], [1.461, -0.061, 16.208], [3.214, 7.421, 16.976], [11.453, 9.205, 18.931], [2.36, 4.807, 16.847], [11.407, 2.144, 14.762], [4.691, 0.3, 20.569], [4.529, 5.547, 20.574], [5.147, 9.512, 18.475], [11.652, -0.805, 24.276], [9.9, 3.293, 24.702], [6.399, 3.292, 24.71], [7.486, 3.745, 15.064], [9.903, 0.487, 24.651], [2.903, 8.547, 24.7], [6.32, 6.865, 21.102], [2.906, 4.248, 20.997], [11.744, 1.552, 19.165], [11.651, 8.223, 22.887], [9.9, 8.545, 24.702], [6.401, 5.736, 24.653], [4.653, 4.442, 24.278], [11.648, 0.446, 22.692], [4.653, -0.808, 24.279], [2.898, 5.737, 24.645], [9.513, 8.724, 17.115], [2.897, 0.488, 24.649], [11.692, 0.054, 20.524], [11.678, 5.573, 20.635], [8.002, 9.363, 19.002], [8.151, -0.807, 24.279], [4.654, 2.973, 22.888], [9.9, 1.857, 23.176], [6.317, 9.547, 20.836], [8.147, 2.974, 22.889], [4.653, 0.446, 22.696], [6.402, 8.544, 24.706], [8.451, -0.038, 17.248], [8.146, 5.696, 22.697], [2.931, 1.54, 21.127], [8.149, 8.224, 22.886], [9.832, 9.555, 20.779], [11.651, 5.695, 22.692], [9.9, 7.108, 23.176], [8.15, 4.442, 24.28], [4.188, 5.775, 17.2], [3.062, -0.779, 20.139], [9.791, 8.145, 19.26], [6.239, 4.416, 20.61], [6.429, 8.024, 19.49], [2.904, 3.295, 24.702], [4.652, 5.696, 22.695], [6.405, 0.487, 24.655], [6.511, 1.6, 20.84], [9.902, 5.734, 24.646], [2.854, 2.84, 19.563], [8.1, 5.308, 20.565], [11.652, 2.971, 22.887], [6.401, 7.106, 23.177], [2.903, 1.857, 23.175], [11.652, 4.443, 24.275], [4.967, 6.751, 18.889], [8.155, 0.283, 20.598], [8.255, 3.85, 19.143], [6.4, 1.856, 23.179], [8.15, 0.448, 22.695], [9.962, 4.352, 20.876], [10.979, 6.38, 18.448], [10.064, 6.909, 20.949], [10.266, 3.509, 17.311], [7.648, 6.474, 15.487], [8.84, 1.21, 18.788], [5.619, -0.11, 17.014], [9.404, 1.024, 15.781], [6.657, 5.107, 15.702], [10.485, 5.483, 15.811], [0.35, 0.446, 12.994], [8.312, -0.168, 13.135], [4.2, 0.037, 16.215], [6.651, 1.259, 17.352], [2.83, 9.298, 17.811], [8.074, 6.809, 19.174], [9.634, 3.367, 15.282], [4.426, 1.633, 19.031], [11.279, 5.027, 17.36], [6.338, 4.851, 17.351], [9.545, 7.458, 15.426], [6.868, 9.461, 16.289], [6.233, 3.039, 18.891], [10.971, 0.532, 15.058]]}, "run_times": ["melt and quench of 2 cells with the learned potential PET-MAD, 64 runs (168 atoms): 2,280 to 5,525 s each on 4 vCPUs (AMD EPYC, Intel Xeon).", "r²SCAN relaxation, 128 runs (168 atoms): 89 to 735 s each on 16 vCPUs (AMD EPYC, Intel Xeon).", "HSE06 single point, 4 runs (168 atoms): 454 to 712 s each on 16 vCPUs (AMD EPYC)."]}